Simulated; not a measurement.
{"formula": "Ag5SbSe4", "space_group": "Immm", "property": "relaxed structure and formation energy", "method": {"name": "r²SCAN", "program": "dft", "known_error": "On compounds other than oxides and halides in our tests, it missed measured formation enthalpies by 0.06 eV per atom and volumes by 1.6% on average. Its competing phases and elements may have used any of our builds. Put on one zero, their energies agreed within 0.13 meV per atom in nine of ten, but about one magnetic run in fifty ended in another state."}, "notes": ["A learned potential took the relaxation's first steps, and DFT finished it. No distortion of lower symmetry was looked for, except any that an order of spins or orbitals brings, so the crystal may be unstable against one.", "The values with spin–orbit coupling rest on a further run, with no atom moved. All the others leave it out.", "The hull is built from a list of measured and predicted phases of these elements, in the same method. Most of those were relaxed by a learned potential and then loosely by DFT, which in a few left the potential's cell as it was.", "In our tests the cohesive energies of 22 transition metals missed by 0.4 eV per atom on average, and a compound carries its elements' errors in proportion.", "A label such as Ag1 counts that element's sites, in the structure's order.", "The formation energy is relative to fcc Ag, rhombohedral Sb and trigonal Se.", "r²SCAN puts Cu's and Ag's filled d levels too high, so such a compound's gap is typically 0.6 to 1.1 eV too narrow, and can close."], "caution": "Some of these results are doubtful; see the notes after them.", "values": {"formation_energy_eV_per_atom": -0.094, "energy_above_hull_meV_per_atom": 82, "cohesive_energy_eV_per_atom": 2.79, "band_gap_eV": 0.0, "states_at_fermi_level_per_eV_per_atom": 0.05, "unenhanced_sommerfeld_coefficient_mJ_per_K2_per_mol_of_atoms": 0.11, "density_g_per_cm3": 6.85, "volume_Å3_per_atom": 23.69, "magnetic_order": "none", "formation_energy_with_spin_orbit_eV_per_atom": -0.089, "band_gap_with_spin_orbit_eV": 0.0, "states_at_fermi_level_with_spin_orbit_per_eV_per_atom": 0.05, "dimensions_of_bonding": 3, "is_polar": false, "nearest_neighbours_Å": {"Ag–Se": 2.67, "Sb–Se": 2.89}, "neighbours": {"Ag1": "4 Se at 2.76 Å [AgSe₄ square, angles 82 to 98°]", "Ag2": "4 Se (1 at 2.67, 1 at 2.69 and 2 at 2.81 Å) and 2 Ag at 2.86 Å [AgSe₄ tetrahedron, angles 96 to 127°]", "Sb": "6 Se (2 at 2.89 and 4 at 2.93 Å) [SbSe₆ octahedron]", "Se1": "4 Ag (2 at 2.69 and 2 at 2.76 Å) and 2 Sb at 2.93 Å", "Se2": "6 Ag (2 at 2.67 and 4 at 2.81 Å) and 1 Sb at 2.89 Å"}, "shortest_distances_of_other_pairs_Å": {"Ag–Sb": 3.88}, "lowest_mixture_of_other_formulas": [{"formula": "Ag2Se", "space_group": "P2_12_12_1", "share_of_atoms": 0.6, "formation_energy_eV_per_atom": -0.132, "structure_is_from": "the Materials Project"}, {"formula": "AgSbSe2", "space_group": "C2/c", "share_of_atoms": 0.4, "formation_energy_eV_per_atom": -0.242, "structure_is_by_analogy": true}], "energy_above_that_mixture_meV_per_atom": 82}, "structure": {"cell": {"a": 4.167, "b": 7.76, "c": 14.654}, "sites": [["Ag", "2a", 0, 0, 0], ["Ag", "8l", 0, 0.241, 0.3167], ["Sb", "2d", 0.5, 0, 0.5], ["Se", "4h", 0, 0.2662, 0.5], ["Se", "4j", 0.5, 0, 0.3027]], "relaxed_in": "r²SCAN", "before_relaxation": {"source": "a calculated one from the Alexandria database", "space_group": "Immm", "cell": {"a": 4.232, "b": 7.774, "c": 14.768}, "sites": [["Ag", "2a", 0, 0, 0], ["Ag", "8l", 0, 0.2364, 0.3169], ["Sb", "2d", 0.5, 0, 0.5], ["Se", "4h", 0, 0.2663, 0.5], ["Se", "4j", 0.5, 0, 0.3022]]}}, "notes_on_the_results": {"notes": ["The states at the Fermi level are averaged over about 0.1 eV. Its bands overlap so little that this average may be what gives it most of them, so they and the Sommerfeld coefficient are only rough.", "Through its 4 Se, Ag1 shares edges with 2 Ag and 2 Sb, and corners with 8 Ag (Ag–Se–Ag 93°) and 4 Sb. Through its 4 Se, Ag2 shares edges with 3 Ag and 2 Sb, and corners with 12 Ag (Ag–Se–Ag 93 to 172°) and 1 Sb. Through its 6 Se, Sb shares edges with 10 Ag and 2 Sb, and corners with 8 Ag.", "Another structure of this formula, one built by analogy in space group Cmc2_1, lies 82 meV per atom below the crystal. That structure has a formation energy of −0.176 eV per atom and 23.6 Å³ per atom, and is listed with 20 atoms in its primitive cell. On its own mesh of k-points, that structure's gap is 0.4 eV in r²SCAN (a full calculation, which looks between those k-points, may find it up to 1 eV narrower, or closed).", "No lower state came from starting with parallel spins.", "It has no gap, as the valence and conduction bands overlap, by at least 0.10 eV.", "With spin–orbit coupling it has no gap, as the valence and conduction bands overlap by at least 0.12 eV. Without it there is none, as they overlap by at least 0.10 eV. The two overlaps come from different k-points, so a change in them needn't all be the coupling's."]}, "run_times": {"relaxation_and_ground_state": ["The learned potential PET-MAD, first guess at the structure, which DFT may not use (10 atoms): 11 s on 4 vCPUs (Intel Xeon).", "r²SCAN single point, 5 runs (10 atoms): from 22 s (135 k-points, light settings) to 52 s (432 k-points) on 4 vCPUs (Intel Xeon), summing to 2.7 min.", "r²SCAN relaxation (10 atoms, 192 k-points, 6 steps): 11 s on 16 vCPUs (AMD EPYC).", "r²SCAN single point with band energies, 2 runs (10 atoms, 192 k-points): 12 s (bands at 171 k-points) and 18 s (bands at 591 k-points) on 16 vCPUs (AMD EPYC).", "r²SCAN single point with band energies (10 atoms, 192 k-points, bands at 23 k-points): 28 s on 4 vCPUs (AMD EPYC).", "r²SCAN single point with density of states (10 atoms, 80 k-points, 640-point k-mesh for the density of states): 12 s on 16 vCPUs (AMD EPYC).", "r²SCAN+SOC single point with density of states (10 atoms, 80 k-points, 640-point k-mesh for the density of states): 64 s on 16 vCPUs (Intel Xeon).", "r²SCAN+SOC single point with band energies (10 atoms, 80 k-points, bands at 10 k-points): 14 s on 16 vCPUs (Intel Xeon).", "Together these used 48 vCPU-minutes."]}}